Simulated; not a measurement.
{"formula": "Sr2Au4GaSn3", "space_group": "P-4m2", "property": "electric field gradients and quadrupole couplings", "method": {"name": "r²SCAN", "program": "dft", "known_error": "These runs use's own PAW data, which differ from the ground state's."}, "notes": ["The gradients are for atoms at rest. Vzz is the tensor's principal value of largest size. A coupling is the size of eQVzz/h, for the isotope's tabulated quadrupole moment Q (Stone, IAEA, INDC(NDS)-0833, 2021). A site's number counts its element's sites in the structure's order.", "Spin–orbit coupling is left out, which can move the gradients at and beside Au and Sn. In our tests it moved some heavy elements' by next to nothing, and Bi's in Bi₂Se₃ by over half."], "caution": "Some of these results are doubtful; see the notes after them.", "values": {"sites": {"Sr": {"Vzz_1e21_V_per_m2": 1.59, "asymmetry": 0.34, "isotope": "87Sr", "quadrupole_coupling_size_MHz": 11.7, "highest_NQR_line_MHz": 1.94}, "Au1": {"Vzz_1e21_V_per_m2": -6.86, "asymmetry": 0.0, "Vzz_axis": "along c", "isotope": "197Au", "quadrupole_coupling_size_MHz": 90.8, "highest_NQR_line_MHz": 45.4}, "Au2": {"Vzz_1e21_V_per_m2": -6.4, "asymmetry": 0.0, "Vzz_axis": "along c", "isotope": "197Au", "quadrupole_coupling_size_MHz": 84.7, "highest_NQR_line_MHz": 42.3}, "Au3": {"Vzz_1e21_V_per_m2": 5.25, "asymmetry": 0.28, "Vzz_axis": "at right angles to c", "isotope": "197Au", "quadrupole_coupling_size_MHz": 69.5, "highest_NQR_line_MHz": 35.2}, "Ga": {"Vzz_1e21_V_per_m2": -3.52, "asymmetry": 0.0, "isotope": "69Ga", "quadrupole_coupling_size_MHz": 14.6, "highest_NQR_line_MHz": 7.29}, "Sn1": {"Vzz_1e21_V_per_m2": -8.78, "asymmetry": 0.0}, "Sn2": {"Vzz_1e21_V_per_m2": 2.24, "asymmetry": 0.34}}}, "structure": {"cell": {"a": 4.65, "c": 11.182}, "sites": [["Sr", "2g", 0, 0.5, 0.2471], ["Au", "1a", 0, 0, 0], ["Au", "1b", 0.5, 0.5, 0], ["Au", "2g", 0, 0.5, 0.6263], ["Ga", "1c", 0.5, 0.5, 0.5], ["Sn", "1d", 0, 0, 0.5], ["Sn", "2g", 0, 0.5, 0.8669]], "relaxed_in": "r²SCAN", "starting_structure": "a calculated one from the Alexandria database"}, "ground_state": {"method": "r²SCAN", "program": "dft", "energy_above_hull_meV_per_atom": 9, "magnetic_order": "none"}, "notes_on_the_results": {"notes": ["At Au2, a coarser mesh of k-points changes the gradient by 8%.", "By Löwdin's projections in the DFT code, Au1's d orbitals hold 9.66 electrons, and dxy + dx²−y² − (dxz + dyz)/2 − dz² is +0.02, with z along the axis of Vzz; Au2's d orbitals hold 9.66 electrons, and dxy + dx²−y² − (dxz + dyz)/2 − dz² is +0.02, with z along the axis of Vzz; Au3's d orbitals hold 9.59 electrons, and dxy + dx²−y² − (dxz + dyz)/2 − dz² is 0.00, with z along the axis of Vzz. These counts move charge from anions to cations, so they compare only between sites with like neighbours, and to about 0.03 electron. A positive imbalance makes Vzz more positive, but uneven p orbitals, which aren't counted, often outweigh it.", "The gradient at Au1, Au2 and Au3 is less sure than the known error says. Those of linear gold(I) were 11 to 38% too small, and those of square-planar gold(III) up to 1.9 mm/s off, most of all where the measured one is near zero.", "At Sr, Ga, Sn1 and Sn2, a coarser mesh of k-points may change the gradient by up to a quarter, or by 0.04 × 10²¹ V/m² where it is small."]}, "run_times": {"this_property": ["r²SCAN single point with electric field gradients (10 atoms, 1,620 k-points): 3.9 min on 4 vCPUs (Intel Xeon).", "r²SCAN single point with electric field gradients on a coarser k-mesh as a check (10 atoms, 768 k-points): 2.1 min on 4 vCPUs (Intel Xeon).", "r²SCAN single point (10 atoms, 384 k-points): 50 s on 4 vCPUs (AMD EPYC).", "Together these used 28 vCPU-minutes."]}}